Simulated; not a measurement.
{"formula": "Au8Sb", "space_group": "I4/mmm", "property": "Mössbauer parameters", "of": {"nucleus": "121Sb"}, "method": {"name": "r²SCAN", "program": "dft", "known_error": "In our tests its isomer shifts missed 16 measured ones by 0.5 mm/s on average, and its quadrupole couplings missed 83 measured ones of various elements, three of them Sb's, by 10% in the median."}, "notes": ["The parameters are for atoms at rest. Velocities are for the γ ray of 37.13 keV. The coupling is eQVzz, for the ground level's tabulated quadrupole moment Q of −543 mb (Stone, IAEA, INDC(NDS)-0833, 2021).", "The isomer shift is against InSb, from the density at the nucleus by a straight line that is fitted to the measured shifts of 16 sites. In our tests that line put InSb itself at +0.47 mm/s, and not at zero. How well it ranks similar crystals hasn't been tested.", "Spin–orbit coupling is left out, which can move the gradients at and beside Au and Sb. In our tests it moved some heavy elements' by next to nothing, and Bi's in Bi₂Se₃ by over half."], "caution": "Some of these results are doubtful; see the notes after them.", "structure": {"cell": {"a": 8.921, "c": 4.151}, "sites": [["Au", "8h", 0.3296, 0.3296, 0], ["Au", "8i", 0.3372, 0, 0], ["Sb", "2a", 0, 0, 0]], "relaxed_in": "r²SCAN", "starting_structure": "a calculated one from the Alexandria database"}, "values": {"sites": {"Sb": {"isomer_shift_mm_per_s": -3.52, "quadrupole_coupling_mm_per_s": 0.91}}}, "ground_state": {"method": "r²SCAN", "program": "dft", "energy_above_hull_meV_per_atom": 70, "magnetic_order": "none"}, "notes_on_the_results": {"notes": ["At Sb, a coarser mesh of k-points changes the quadrupole coupling by 0.23 mm/s.", "So its gradient, in 10²¹ V/m², isn't given as a value: Vzz = −2.07 along c and η = 0.", "By Löwdin's projections, Sb's valence shell holds 1.88 s and 3.52 p electrons, of which the p orbital along the axis of Vzz holds 1.18 electrons, and the two across it 1.17 each on average. These counts move charge from anions to cations, so they compare only between sites with like neighbours, and to about 0.03 electron. In our tests an imbalance of under 0.2 electron followed the gradient poorly. In a few test crystals an s electron was worth about −19 mm/s of shift, and a p electron +1."]}, "run_times": {"this_property": ["r²SCAN single point with electric field gradients (9 atoms, 2,560 k-points): 16 s on 16 vCPUs (AMD EPYC).", "r²SCAN single point with electric field gradients (9 atoms, 1,029 k-points): 25 s on 4 vCPUs (AMD EPYC).", "r²SCAN single point (9 atoms, 648 k-points): 34 s on 4 vCPUs (AMD EPYC).", "Together these used 8.2 vCPU-minutes."]}}